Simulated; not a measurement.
{"property": "capture of carriers at a defect's level", "host": "β-Ga₂O₃", "formula": "Ga2O3", "space_group": "C2/m", "defect": "an interstitial N", "symbol": "N_i", "level": "(+4/+3)", "series": ["Capture at the levels of N_i in β-Ga₂O₃", "Capture at the (+4/+3) level of N_i in β-Ga₂O₃, alone and with a neighbouring defect", "Capture at the (+4/+3) level of interstitials in β-Ga₂O₃", "Capture at the (+4/+3) level of interstitial N, in several hosts"], "method": "Every value is calculated by DFT, and not measured, in our plane-wave PAW DFT code. Each is under its method's name: the screened hybrid HSE06; DD-r²SCAN, which is r²SCAN with a share of 1/ε∞ = 0.265 of unscreened exact exchange; the middle-range hybrid HISS; or plain r²SCAN, whose gap is too narrow. The cell has 170 sites, on r²SCAN's lattice, with one mean-value k-point and smooth cutoffs centred on 510 eV (HSE06 and HISS) and 540 eV (DD-r²SCAN and r²SCAN). Each charge's start came from a search of many sites, shapes and spins in r²SCAN and HSE06. HSE06 relaxed those starts. To find two states that a downhill path joins, one charge's structure is then given the other charge and relaxed. Each method relaxed both states at those spins, and followed each along the line through the minima, with closed shells kept unpolarised. Lower electronic states were searched for at both minima's structures, and not at the other points. The points take a looser SCF tolerance than the default, which moved a test's energy by under 0.2 meV. Where the carrier leaves its orbital on the defect, the difference of the two curves is extended as a straight line. Levels have Kumagai and Oba's correction (Phys. Rev. B 89, 195205), and count from that method's own band edges. The ions beyond the cell are added, as a second vibration that a point charge displaces, to the relaxation energies, Huang–Rhys factors, light, barriers and cross-sections. Cross-sections follow Alkauskas, Yan and Van de Walle (Phys. Rev. B 90, 075202), on each method's anharmonic curves. All take HSE06's electron–phonon coupling with the bands within 26 meV of the edge, uncorrected for the cell's charge, and a point charge's Sommerfeld factor at HSE06's harmonic mean mass. That analysis is by our own code. There is no spin–orbit coupling, dispersion term, vibrational entropy or narrowing of the gap by vibrations.", "lab_check": {"result": "This kind missed most of the marks that were set before it was compared with measurements. Only its levels passed. The figures are HSE06's, mostly for Si, Ge and GaN, and no gate oxide or silicon nitride was checked.", "levels": "Passed in HSE06 and DD-r²SCAN, and missed in the other two. 55 of 57 were found, and missed by 0.13 eV on average (10% of the gap), and by up to 0.67. DD-r²SCAN's missed by 0.13, HISS's by 0.18 and r²SCAN's by 0.28. Differences within a host missed by 0.14 eV, which is 90% of their mean size, though those over 0.2 eV had the right sign in 93% of pairs. The only three in oxides (Ga₂O₃ and ZnO) were all about 0.4 eV too shallow (34 to 71% of their depth). HSE06's gaps of GaN and AlN are 8% too narrow, and the other hybrids' 5 to 16% too wide. Oxides' gaps may be further off.", "relaxation_energies": "Missed. 20 were too large by 0.17 eV on average (53% of the measured mean), as an offset and not a factor, and the other hybrids' were larger still. In GaN about 0.07 eV of that comes from how the measured ones are defined. Changes within a host were good to 28%, and those over 0.1 eV had the right sign in 96% of pairs. Ten phonon energies were 37% too low, largely as they leave out the ions beyond the cell.", "light": "Missed. All 16 energies were too low, by 0.45 eV on average (17%; DD-r²SCAN's missed by 12% and HISS's by 11%) and by up to 1.3 in ZnO, though changes over 0.2 eV within a host all had the right sign. Ten widths in GaN were within 11% on average, but their order was unreliable.", "cross_sections": "Missed badly. 30 of 44 got a value. The 16 that release under three times their relaxation energy were off by a median factor of 10, and by up to 10⁵. The other 14 were off by a median factor of about 6,000, and by up to 10¹⁰ or more, nearly all too low, as were all 7 at attractive centres.", "barriers": "Missed. The cross-sections' own had a value for only 11, which missed by 0.02 eV on average, or as much as their size. Of the 16 classical barriers on the curves, 8 were under 0.1 eV, and the rest were 0.12 to 2.3 eV. So a high barrier or a small cross-section here doesn't show that the real capture is slow."}, "known_error": "A random sample, of 69 levels of 25 defects, was repeated in HSE06 in a cell about twice as large, at one k-point. In gaps over 2 eV the levels moved by 0.3% of the gap on average, the relaxation energies by 1.5% of their mean and the barriers by 5% of theirs. In narrower gaps those were 1.3%, 7% and 27%, the last mostly in a few cases. Cross-sections typically moved under twofold, but at worst by over 10⁵ (in Ge). By the later, fuller set of those repeats, about one in nine distances between the minima, and one in seven Huang–Rhys factors, moved by 10% or more. Searching 26 crossings in all coordinates changed their barriers by about 20% of their mean, and lowered 5 by over 0.1 eV. In a small cell, VASP's HSE06 repeated 172 sums of the two relaxation energies to 0.3% of their mean in the wider gaps, and to 0.5% in the narrower. In one more it ended in another electronic state, and was 55% higher. A barrier that rests on an extended curve is rough. Searching 47 defects again, with three times the random moves, found a state that was over 0.1 eV lower at 5 of their 154 stable charges (3%), all in oxides.", "definitions": "Q is the mass-weighted distance along the straight line from the higher charge's minimum (x = 0) to the lower's (x = 1). A charge's relaxation energy is its energy at the other's structure above its own minimum. Its phonon energy is from the cell's curvature along Q about that minimum, and its Huang–Rhys factor counts the phonons in its relaxation. A barrier on the curves is the least classical energy at which the two states meet, with the carrier at its band's edge. Tunnelling or a crossing off the line can make a real activation energy far lower, and a repulsive centre's field adds to it. Marcus's is (released − λ)²/4λ, for the mean relaxation energy λ, where the two are within twofold. A capture is inverted if it releases more than the final charge's relaxation energy. Light's energies are vertical ones, between the level and that band's edge. They're given where they lie in the gap and both charges keep the carrier on the defect, and don't show that it glows. A width is at half height, for a Gaussian. It takes one vibration along the line for all those in the cell, and so is narrower than they would give wherever soft and stiff ones both take part. A cross-section is for direct capture by many phonons alone, into one final structure, and is the coefficient over √(3kT/m), with the density-of-states mass. It leaves out capture through excited or hydrogen-like states, other vibrations, Auger capture and light, so a real one can be far larger. The carrier is taken to be in its band, though many oxides trap holes by themselves. A host's atom between the sites, with an empty site beside it, has sometimes just swung aside by about 1 Å, with its bonds whole. A small v is a vacancy.", "notes_with_values_in_HSE06_unless_they_name_another_method": ["In this host HSE06 traps a hole with no defect, about 0.24 eV from its band's edge. So a defect binds one only by as much as its level is deeper than that.", "Some of these results are doubtful; see the notes after them."], "band_gap_eV": {"HSE06": 4.21, "DD-r²SCAN": 5.54, "HISS": 5.39, "r²SCAN": 3.02}, "level_above_valence_band_eV": {"HSE06": 0.45, "DD-r²SCAN": 1.16, "HISS": 1.11, "r²SCAN": -0.47}, "distance_between_the_minima_u½Å": {"HSE06": 2.83, "DD-r²SCAN": 2.87, "HISS": 2.93, "r²SCAN": 2.71}, "longest_move_of_an_atom_Å": {"HSE06": 0.21, "DD-r²SCAN": 0.21, "HISS": 0.21, "r²SCAN": 0.2}, "part_of_each_relaxation_energy_from_ions_beyond_the_cell_eV": 0.3, "states": [{"charge": 4, "net_spin_μB": 1, "structure_in_HSE06": "One N lies between the sites, with 3 O at 1.31 Å. Of the host's other atoms, these have drawn apart: Ga–O from 1.94 to 2.84 Å and O–Ga from 1.94 to 2.83 Å.", "relaxation_is_a_rough_one_from_an_extended_curve_in": "HSE06 and r²SCAN", "relaxation_energy_eV": {"HSE06": 1.73, "DD-r²SCAN": 1.84, "HISS": 1.92, "r²SCAN": 1.45}, "phonon_energy_meV": {"HSE06": 37, "DD-r²SCAN": 37, "HISS": 37, "r²SCAN": 36}, "Huang_Rhys_factor": {"HSE06": 43.0, "DD-r²SCAN": 45.0, "HISS": 48.0, "r²SCAN": 36.0}}, {"charge": 3, "net_spin_μB": 0, "structure_in_HSE06": "One N lies between the sites, with 3 O at 1.37 to 1.40 Å and 2 Ga at 2.29 to 2.30 Å. Of the host's other atoms, these have drawn apart: Ga–O from 1.94 to 2.76 Å and O–Ga from 1.94 to 2.75 Å.", "relaxation_energy_eV": {"HSE06": 2.04, "DD-r²SCAN": 2.18, "HISS": 2.19, "r²SCAN": 1.9}, "phonon_energy_meV": {"HSE06": 47, "DD-r²SCAN": 48, "HISS": 48, "r²SCAN": 46}, "Huang_Rhys_factor": {"HSE06": 41.0, "DD-r²SCAN": 43.0, "HISS": 43.0, "r²SCAN": 38.0}}], "electron_capture": {"reaction": "N_i(+4) + e⁻ → N_i(+3)", "centre": "attractive", "energy_released_eV": {"HSE06": 3.76, "DD-r²SCAN": 4.38, "HISS": 4.28, "r²SCAN": 3.49}, "barrier_rests_on_an_extended_curve_in": "r²SCAN", "Marcus's_barrier_eV": {"HSE06": 0.47, "DD-r²SCAN": 0.7, "HISS": 0.6, "r²SCAN": 0.49}, "emitted_light_eV": {"HSE06": 1.72, "DD-r²SCAN": 2.21, "HISS": 2.09, "r²SCAN": 1.59}, "its_width_at_0_K_eV": {"HSE06": 0.68, "DD-r²SCAN": 0.71, "HISS": 0.71, "r²SCAN": 0.67}, "doubts_on_the_cross_section": "An attractive centre often captures much faster through its hydrogen-like states.", "direct_multiphonon_cross_section_at_300_K_cm²": {"HSE06": 3.2e-18, "DD-r²SCAN": 9e-21, "HISS": 5.9e-20, "r²SCAN": 9.2e-18}, "its_range_among_the_hybrids_in_decades": 2.6, "in_HSE06": {"coupling_eV_per_u½Å": 0.12, "coupling_taken_at": "N_i(+4)", "Sommerfeld_factor_at_300_K": 31.0, "coefficient_at_300_K_cm³_per_s": 7.2e-11, "cross_section_cm²": {"150 K": 4.2e-19, "450 K": 2.4e-17}, "its_activation_energy_near_300_K_eV": 0.12}}, "hole_capture": {"reaction": "N_i(+3) + h⁺ → N_i(+4)", "centre": "repulsive", "energy_released_eV": {"HSE06": 0.45, "DD-r²SCAN": 1.16, "HISS": 1.11, "r²SCAN": -0.47}, "barrier_on_the_curves_eV": {"DD-r²SCAN": 0.08}, "Marcus's_barrier_eV": {"HSE06": 0.27, "DD-r²SCAN": 0.09, "HISS": 0.11, "r²SCAN": 0.69}, "absorbed_light_that_frees_the_carrier_eV": {"HSE06": 2.48, "DD-r²SCAN": 3.33, "HISS": 3.3, "r²SCAN": 1.43}, "doubts_on_the_cross_section": "A point charge overstates the repulsion of so heavy or weakly screened a carrier.", "direct_multiphonon_cross_section_at_300_K_cm²": {"HSE06": "under 1e-24", "DD-r²SCAN": "under 1e-24", "HISS": "under 1e-24", "r²SCAN": "under 1e-24"}, "in_HSE06": {"coupling_eV_per_u½Å": 0.0045, "coupling_taken_at": "N_i(+4)", "Sommerfeld_factor_at_300_K": 1.7e-12}}, "agreement_between_methods": {"the_level_lies": {"in the gap's lower half": "HSE06, DD-r²SCAN and HISS", "outside the gap": "r²SCAN"}, "the_lower_barrier_on_the_curves_is": {"the hole's": "HSE06, DD-r²SCAN and HISS", "the electron's": "r²SCAN"}, "the_electron's_capture_is": {"inverted": "HSE06, DD-r²SCAN, HISS and r²SCAN"}, "the_hole's_capture_is": {"not inverted": "HSE06, DD-r²SCAN, HISS and r²SCAN"}, "range_of_λ_among_the_hybrids_as_percent_of_its_mean": 9}, "atoms_in_HSE06": {"orbital_that_takes_the_carrier": "By Löwdin's projections at x = 0.5 and one k-point, which can make like atoms differ, it has 42% on N1 (mostly p), 13% on O2 (mostly p), 13% on O3 (mostly p) and 11% on O1 (mostly p), and 1% on the half of the atoms that is furthest from the defect.", "bonds_and_near_distances_that_change_most_Å_from_+4_to_+3": ["Ga2–N1 2.540 → 2.292", "Ga1–N1 2.539 → 2.295", "O2–Ga3 2.337 → 2.126", "Ga3–O3 2.338 → 2.130", "O2–N1 1.310 → 1.402", "O3–N1 1.312 → 1.403"], "columns": "atom | place at x = 0, in Å from the defect's middle | move to x = 1, in Å | moments at x = 0 and 1, in μB | Bader charges likewise", "nearest_atoms": ["N1 | 0.00 0.00 0.00 | 0.07 0.00 0.19 | 0.44 0.00 | 0.68 0.39", "O1 | -1.30 0.00 0.16 | 0.00 0.00 0.03 | 0.13 0.00 | -0.75 -0.86", "O2 | 0.57 -1.10 -0.41 | 0.01 -0.01 -0.08 | 0.15 0.00 | -0.73 -0.86", "O3 | 0.57 1.11 -0.41 | 0.01 0.01 -0.08 | 0.15 0.00 | -0.73 -0.86", "Ga1 | 1.47 1.55 1.37 | -0.04 -0.03 -0.11 | 0.01 0.00 | 1.98 2.00", "Ga2 | 1.47 -1.54 1.38 | -0.04 0.04 -0.12 | 0.01 0.00 | 1.98 2.00", "Ga3 | 1.40 0.00 -2.29 | -0.09 0.00 0.15 | 0.01 0.00 | 2.02 2.04"]}, "curves_in_HSE06": {"columns": "x | Q in u½Å | the cell's energy in eV above its own minimum, of N_i(+4) | of N_i(+3). Brackets mark a point that the curve leaves out, as one charge's electrons are changing their state there or before it, and a dash one that wasn't obtained.", "points": ["-1.87 | -5.30 | 2.727 | –", "-1.26 | -3.56 | 1.337 | (4.894)", "-0.73 | -2.06 | 0.538 | 3.778", "-0.32 | -0.90 | 0.119 | 2.681", "0.00 | 0.00 | 0.000 | 1.740", "0.25 | 0.71 | 0.085 | 1.051", "0.50 | 1.41 | 0.351 | 0.493", "0.75 | 2.12 | 0.793 | 0.128", "1.00 | 2.83 | (1.290) | 0.000", "1.26 | 3.57 | (1.486) | 0.149", "1.53 | 4.32 | – | 0.603", "1.80 | 5.10 | – | 1.397", "2.09 | 5.92 | – | 2.592"]}, "host_crystal": {"primitive_cell_Å": ["0.0000 3.0398 0.0000", "-1.3888 0.0000 5.6410", "6.1283 -1.5199 0.0022"], "supercell_matrix": [[-2, -2, -1], [-4, 1, 0], [1, -1, -2]], "nearest_image_Å": 12.6, "means_over_directions_in_r²SCAN": {"optical_permittivity": 3.78, "static_permittivity": 11.0, "mean_longitudinal_optical_phonon_meV": 80}, "masses_of_one_band_and_valley_in_HSE06": {"electron": {"density_of_states": 0.27, "harmonic_mean": 0.27}, "hole": {"density_of_states": 3.7, "harmonic_mean": 3.6}}}, "notes_on_the_results": {"notes_with_values_in_HSE06_unless_they_name_another_method": ["The search for starts, in HSE06 or r²SCAN, met a state a little under its own lowest N_i(+4), at this charge or another, in which the host had rearranged further or another defect had formed. That state wasn't taken as a start.", "The search for starts, in HSE06 or r²SCAN, met a state a little under its own lowest N_i(+3), at this charge or another, in which the host had rearranged further or another defect had formed. That state wasn't taken as a start.", "In r²SCAN the level lies outside the gap, so one of the two charges would give up its carrier to a band."]}, "run_times": ["HSE06 relaxation and search for lower electronic states in our DFT code, 3 runs (171 atoms): 21 to 23 s each on one H200.", "HSE06 in our DFT code: both charges' relaxations, the points of both curves, and the searches for lower electronic states (171 atoms): 160 s on one H200.", "HSE06 relaxation of the perfect supercell, and band edges in the primitive cell, in our DFT code (170 atoms): 19 s on one H200.", "HSE06 electron–phonon couplings with the band edges in our DFT code (171 atoms): 99 s on one H200.", "DD-r²SCAN in our DFT code: both charges' relaxations, the points of both curves, and the searches for lower electronic states (171 atoms): 210 s on one H200.", "DD-r²SCAN relaxation of the perfect supercell, and band edges in the primitive cell, in our DFT code (170 atoms): 17 s on one H200.", "HISS in our DFT code: both charges' relaxations, the points of both curves, and the searches for lower electronic states (171 atoms): 246 s on one H200.", "HISS relaxation of the perfect supercell, and band edges in the primitive cell, in our DFT code (170 atoms): 51 s on one H200.", "r²SCAN in our DFT code: both charges' relaxations, the points of both curves, and the searches for lower electronic states (171 atoms): 754 s on 32 vCPUs (Intel Xeon).", "r²SCAN relaxation of the perfect supercell, and band edges in the primitive cell, in our DFT code (170 atoms): 20 s on 32 vCPUs (AMD EPYC)."]}